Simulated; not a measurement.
{"series": "The ions of Ir(OMe)ₙ, in the gas", "what_changes": "the number of OMe ligands, n", "about": "These values are gathered from the members' own records, and the series may have further members that aren't given here. A pair of members is compared in the methods that have both. The methods disagree on it if two put it in opposite orders, each by more than any stated margin, and it's otherwise too close to tell if one is within that margin. Signs are counted likewise. A percentage is null where the mean size is within the margin. Agreement between methods doesn't show that they're right.", "quantities": [{"quantity": "the vertical ionisation energy, in eV", "methods_and_checks": ["Single points in PySCF, in a triple-zeta basis with diffuse functions (quadruple zeta for CCSD(T)), on ωB97X-D3(BJ) structures, with a shared spin–orbit shift and, unless the value is vertical, zero-point energy. A member may never have been made. The check that follows covers only the members that are marked as within it. On 24 measured vertical ionisation energies of transition metals' compounds (d⁰ and d¹⁰ halides and oxides, metallocenes and two carbonyls), ωB97M-V is off by a mean of 0.22 eV (2.3%), which passes the limit of 5% that was set beforehand, as do its trends."], "members": [{"member": "Ir(OMe)", "note": "The lowest state of Ir(OMe)⁺ at the neutral's structure differs from the neutral's by more than one electron's orbital, so a spectrum's first strong band may be another's.", "ωB97M-V": 8.33, "PBE0-D3(BJ)": 8.23, "r²SCAN-D4": 8.28, "B2GP-PLYP-D3(BJ)": 8.3, "CCSD(T)": 8.38}, {"member": "Ir(OMe)2", "note": "The quartet of Ir(OMe)2 lies too close to its doublet to be sure of its spin.", "ωB97M-V": 8.14, "PBE0-D3(BJ)": 8.0, "r²SCAN-D4": 7.93, "B2GP-PLYP-D3(BJ)": 8.04, "CCSD(T)": 8.2}, {"member": "Ir(OMe)3", "ωB97M-V": 8.08, "PBE0-D3(BJ)": 7.88, "r²SCAN-D4": 7.72, "B2GP-PLYP-D3(BJ)": 7.94, "CCSD(T)": 8.09}], "agreement": {"margin": 0.05, "all methods": {"on_each_member's_sign": {"agree": 3, "disagree": 0}, "on_each_pair's_order": {"agree": 3, "disagree": 0}}, "PBE0-D3(BJ) against ωB97M-V": {"on_each_member's_sign": {"agree": 3, "disagree": 0}, "on_each_pair's_order": {"agree": 3, "disagree": 0}, "mean_difference": -0.147, "mean_absolute_difference_as_percent_of_the_mean_size": 1.8, "mean_absolute_difference_in_changes_between_members_as_percent_of_their_mean_size": 40.0}, "r²SCAN-D4 against ωB97M-V": {"on_each_member's_sign": {"agree": 3, "disagree": 0}, "on_each_pair's_order": {"agree": 3, "disagree": 0}, "mean_difference": -0.207, "mean_absolute_difference_as_percent_of_the_mean_size": 2.5, "mean_absolute_difference_in_changes_between_members_as_percent_of_their_mean_size": 124.0}, "B2GP-PLYP-D3(BJ) against ωB97M-V": {"on_each_member's_sign": {"agree": 3, "disagree": 0}, "on_each_pair's_order": {"agree": 3, "disagree": 0}, "mean_difference": -0.09, "mean_absolute_difference_as_percent_of_the_mean_size": 1.1, "mean_absolute_difference_in_changes_between_members_as_percent_of_their_mean_size": 44.0}, "CCSD(T) against ωB97M-V": {"on_each_member's_sign": {"agree": 3, "disagree": 0}, "on_each_pair's_order": {"agree": 3, "disagree": 0}, "mean_difference": 0.04, "mean_absolute_difference_as_percent_of_the_mean_size": 0.5, "mean_absolute_difference_in_changes_between_members_as_percent_of_their_mean_size": 20.0}}}, {"quantity": "the adiabatic ionisation energy, in eV", "methods_and_checks": ["Single points in PySCF, in a triple-zeta basis with diffuse functions (quadruple zeta for CCSD(T)), on ωB97X-D3(BJ) structures, with a shared spin–orbit shift and, unless the value is vertical, zero-point energy. A member may never have been made. Each ion has the lowest form that any start reached. Other isomers weren't searched for, and may lie lower. The check that follows covers only the members that are marked as within it. On 23 measured adiabatic ionisation energies of transition metals' compounds (small oxides, carbonyls, Cp compounds and three monofluorides), ωB97M-V is off by a mean of 0.22 eV (2.9%), which passes the limit of 5% that was set beforehand, as do its trends."], "members": [{"member": "Ir(OMe)", "ωB97M-V": 8.25, "PBE0-D3(BJ)": 8.17, "r²SCAN-D4": 8.22, "B2GP-PLYP-D3(BJ)": 8.25, "CCSD(T)": 8.34}, {"member": "Ir(OMe)2", "note": "The quartet of Ir(OMe)2 lies too close to its doublet to be sure of its spin.", "ωB97M-V": 7.47, "PBE0-D3(BJ)": 7.36, "r²SCAN-D4": 7.24, "B2GP-PLYP-D3(BJ)": 7.13, "CCSD(T)": 7.28}, {"member": "Ir(OMe)3", "ωB97M-V": 7.79, "PBE0-D3(BJ)": 7.62, "r²SCAN-D4": 7.43, "B2GP-PLYP-D3(BJ)": 7.66, "CCSD(T)": 7.82}], "agreement": {"margin": 0.05, "all methods": {"on_each_member's_sign": {"agree": 3, "disagree": 0}, "on_each_pair's_order": {"agree": 3, "disagree": 0}}, "PBE0-D3(BJ) against ωB97M-V": {"on_each_member's_sign": {"agree": 3, "disagree": 0}, "on_each_pair's_order": {"agree": 3, "disagree": 0}, "mean_difference": -0.12, "mean_absolute_difference_as_percent_of_the_mean_size": 1.5, "mean_absolute_difference_in_changes_between_members_as_percent_of_their_mean_size": 11.5}, "r²SCAN-D4 against ωB97M-V": {"on_each_member's_sign": {"agree": 3, "disagree": 0}, "on_each_pair's_order": {"agree": 3, "disagree": 0}, "mean_difference": -0.207, "mean_absolute_difference_as_percent_of_the_mean_size": 2.6, "mean_absolute_difference_in_changes_between_members_as_percent_of_their_mean_size": 42.3}, "B2GP-PLYP-D3(BJ) against ωB97M-V": {"on_each_member's_sign": {"agree": 3, "disagree": 0}, "on_each_pair's_order": {"agree": 3, "disagree": 0}, "mean_difference": -0.157, "mean_absolute_difference_as_percent_of_the_mean_size": 2.0, "mean_absolute_difference_in_changes_between_members_as_percent_of_their_mean_size": 43.6}, "CCSD(T) against ωB97M-V": {"on_each_member's_sign": {"agree": 3, "disagree": 0}, "on_each_pair's_order": {"agree": 3, "disagree": 0}, "mean_difference": -0.0233, "mean_absolute_difference_as_percent_of_the_mean_size": 1.3, "mean_absolute_difference_in_changes_between_members_as_percent_of_their_mean_size": 35.9}}}, {"quantity": "the adiabatic electron affinity, in eV", "methods_and_checks": ["Single points in PySCF, in a triple-zeta basis with diffuse functions (quadruple zeta for CCSD(T)), on ωB97X-D3(BJ) structures, with a shared spin–orbit shift and, unless the value is vertical, zero-point energy. A member may never have been made. Each ion has the lowest form that any start reached. Other isomers weren't searched for, and may lie lower. The check that follows covers only the members that are marked as within it. On 36 measured adiabatic electron affinities of transition metals' compounds (mostly oxides and carbonyls, with only two halides), ωB97M-V is off by a mean of 0.20 eV (9.8%), which passes the limit of 12% that was set beforehand, as do its trends."], "members": [{"member": "Ir(OMe)", "note": "The methods disagree on the spin of Ir(OMe)⁻: the quartet is lower in r²SCAN-D4 and B2GP-PLYP-D3(BJ), by up to 0.05 eV. The relaxed Ir(OMe)⁻ is taken as the doublet in every method. In the reference determinant of B2GP-PLYP-D3(BJ), Ir(OMe)⁻ is a mixture of spins (⟨S²⟩ is 1.08, against 0.75 for a pure doublet), which makes B2GP-PLYP-D3(BJ) less sure.", "ωB97M-V": 1.28, "PBE0-D3(BJ)": 1.29, "r²SCAN-D4": 1.27, "B2GP-PLYP-D3(BJ)": 1.26, "CCSD(T)": 1.44}, {"member": "Ir(OMe)2", "note": "The quartet of Ir(OMe)2 lies too close to its doublet to be sure of its spin.", "ωB97M-V": 1.77, "PBE0-D3(BJ)": 1.66, "r²SCAN-D4": 1.57, "B2GP-PLYP-D3(BJ)": 1.62, "CCSD(T)": 1.71}, {"member": "Ir(OMe)3", "ωB97M-V": 1.35, "PBE0-D3(BJ)": 1.12, "r²SCAN-D4": 0.99, "B2GP-PLYP-D3(BJ)": 1.01, "CCSD(T)": 1.18}], "agreement": {"margin": 0.05, "all methods": {"on_each_member's_sign": {"agree": 3, "disagree": 0}, "on_each_pair's_order": {"agree": 2, "disagree": 1}}, "PBE0-D3(BJ) against ωB97M-V": {"on_each_member's_sign": {"agree": 3, "disagree": 0}, "on_each_pair's_order": {"agree": 2, "disagree": 1}, "mean_difference": -0.11, "mean_absolute_difference_as_percent_of_the_mean_size": 8.0, "mean_absolute_difference_in_changes_between_members_as_percent_of_their_mean_size": 49.0}, "r²SCAN-D4 against ωB97M-V": {"on_each_member's_sign": {"agree": 3, "disagree": 0}, "on_each_pair's_order": {"agree": 2, "disagree": 1}, "mean_difference": -0.19, "mean_absolute_difference_as_percent_of_the_mean_size": 13.0, "mean_absolute_difference_in_changes_between_members_as_percent_of_their_mean_size": 71.4}, "B2GP-PLYP-D3(BJ) against ωB97M-V": {"on_each_member's_sign": {"agree": 3, "disagree": 0}, "on_each_pair's_order": {"agree": 2, "disagree": 1}, "mean_difference": -0.17, "mean_absolute_difference_as_percent_of_the_mean_size": 11.6, "mean_absolute_difference_in_changes_between_members_as_percent_of_their_mean_size": 65.3}, "CCSD(T) against ωB97M-V": {"on_each_member's_sign": {"agree": 3, "disagree": 0}, "on_each_pair's_order": {"agree": 2, "disagree": 1}, "mean_difference": -0.0233, "mean_absolute_difference_as_percent_of_the_mean_size": 8.9, "mean_absolute_difference_in_changes_between_members_as_percent_of_their_mean_size": 67.3}}}, {"quantity": "the peak of the total cross section for ionisation by electrons, in Å²", "methods_and_checks": ["The binary-encounter-Bethe (BEB) model, on PySCF's Hartree–Fock orbitals with its threshold moved to DFT's ionisation energy, or on G₀W₀'s levels from ωB97X-D3(BJ). Both have core potentials beyond Ne. On 1 measured peak cross section of a transition metal's compound, BEB on Hartree–Fock's levels is off by 0.30 Å² (2.0%), but that is too few to judge."], "members": [{"member": "Ir(OMe)", "BEB on Hartree–Fock's levels": 11.0, "BEB on G₀W₀'s levels": 12.7}, {"member": "Ir(OMe)2", "note": "The quartet of Ir(OMe)2 lies too close to its doublet to be sure of its spin.", "BEB on Hartree–Fock's levels": 13.9, "BEB on G₀W₀'s levels": 17.2}, {"member": "Ir(OMe)3", "BEB on Hartree–Fock's levels": 18.1, "BEB on G₀W₀'s levels": 22.0}], "agreement": {"BEB on G₀W₀'s levels against BEB on Hartree–Fock's levels": {"on_each_member's_sign": {"agree": 3, "disagree": 0}, "on_each_pair's_order": {"agree": 3, "disagree": 0}, "mean_difference": 2.97, "mean_absolute_difference_as_percent_of_the_mean_size": 20.7, "mean_absolute_difference_in_changes_between_members_as_percent_of_their_mean_size": 31.0}}}, {"quantity": "the mean static electronic polarisability, in Å³", "methods_and_checks": ["ωB97M-V without its VV10 term, in PySCF, with all electrons in x2c-TZVPPall and diffuse functions. The polarisability is the electronic part alone, from the dipole in small static fields. The check that follows covers only the members that are marked as within it. On 16 measured polarisabilities (of hydrides, halides, three metallocenes and OsO4), ωB97M-V is off by a mean of 0.31 Å³ (3.6%), which passes the limit of 6% that was set beforehand, as do its trends."], "members": [{"member": "Ir(OMe)", "ωB97M-V": 9.6}, {"member": "Ir(OMe)2", "note": "The quartet of Ir(OMe)2 lies too close to its doublet to be sure of its spin.", "ωB97M-V": 12.1}, {"member": "Ir(OMe)3", "ωB97M-V": 14.1}]}]}